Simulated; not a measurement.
{"material": "amorphous Al₅₈La₂₉Ta₁₃ oxide", "family": "amorphous high-κ oxides", "design": {"base": "Al", "second": "La", "second_percent": 29, "third": "Ta", "third_percent": 13, "fourth": null, "fourth_percent": 0, "nitrogen": 0}, "nominal_atomic_percent": {"Al": 22.05, "La": 11.03, "O": 61.98, "Ta": 4.94}, "method": "One cell of this glass, which learned potentials quenched from the melt and DFT then relaxed. One cell's values scatter about the glass's. Springs kept the hot anions from pairing. So fast a quench leaves more disorder than a real glass has, and the composition may really crystallise or unmix. VASP then calculated the cells in r²SCAN+rVV10 at one k-point, without spin. A cell counts as relaxed if no force is over 0.15 eV/Å. A learned potential proposes how the ions follow a strain or a field, and directions in which it slides are pinned. That can leave one cell's modulus a fifth too high. The moduli are Voigt's averages, an upper bound. Neighbours are counted within 1.32 times the cation's usual distance to its three nearest anions, and their means are over the cations. The mean bond length averages each kind of bond's median. The formation energy is from the elements' crystals and molecules, whose runs had their own cutoff and k-meshes, with no correction. The electrons' responses are plain r²SCAN's. The spectrum is of independent electrons on a finer mesh, with the empty bands raised by HSE06's shift. Tauc's line is fitted where α is 30,000 to 200,000 per cm, and no gap is given where it ends well below the cells' lowest transitions. The index is at 633 nm, from ε∞ in a finite field, with that spectrum's dispersion.", "check_against_measurements": {"summary": "Against measurements on dense films and bulk glasses of oxides and oxynitrides, this method's mean error, and its root-mean-square error in a change, were: density 1% low and 5% (45 cases); Young's modulus 18% low and 21% (29 cases); index 1% high and 3% (34 cases); dielectric constant κ 3% low and 37% (76 cases); Tauc gap 13% low and 23% (31 cases, and 1 with no value). Over amorphous materials of all sorts, they were 1% high and 2% for 50 bond lengths, and 1% high and 13% for 53 coordination numbers. No formation energy or thermal conductivity was compared.", "properties": {"density": {"bar": "met", "least_change_taken_as_resolved": "12%"}, "Young's modulus": {"bar": "missed, with an error in a change of 21% (23% among films), against a bar of 11% and 64% for predicting no change", "least_change_taken_as_resolved": "26%"}, "refractive index": {"bar": "missed, with an error in a change of 4.1% among films, against a bar of 3.5% and 19% for predicting no change", "least_change_taken_as_resolved": "7%"}, "dielectric constant κ": {"bar": "missed, with an error in a change of 37% (45% among films), against a bar of 15% and 90% for predicting no change", "least_change_taken_as_resolved": "57%"}, "Tauc gap": {"bar": "missed, with an error in a change of 23%, against a bar of 9% and 39% for predicting no change", "least_change_taken_as_resolved": "26%"}, "mean bond length": {"bar": "missed, with an error in a change of 2.7% among films, against a bar of 2% and 22% for predicting no change", "least_change_taken_as_resolved": "4%"}, "mean coordination number": {"bar": "missed, with an error in a change of 13% (15% among films), against a bar of 10% and 69% for predicting no change", "least_change_taken_as_resolved": "17%"}}}, "atoms_in_the_cell": {"Al": 22, "La": 11, "O": 62, "Ta": 5}, "density_g_per_cm3": 5.213, "youngs_modulus_gpa": 118.142, "mean_coordination": 5.579, "mean_bond_length_angstrom": 2.115, "formation_energy_ev_per_atom": -3.406, "bulk_modulus_gpa": 100.763, "shear_modulus_gpa": 45.28, "failures": [], "structure_from_the_learned_potential": {"cubic_cell_side_angstrom": 10.872, "positions_angstrom": {"Al": [[1.47, 9.848, 8.769], [7.152, 2.24, 5.542], [4.587, 10.447, 9.262], [9.446, 5.467, 1.182], [1.647, 4.601, 0.766], [7.518, 9.433, 3.98], [9.312, 8.585, 0.545], [9.357, 10.274, 8.679], [9.108, 1.013, 3.537], [6.804, 1.074, 8.562], [10.325, 8.104, 3.455], [5.897, 2.843, 3.268], [6.967, 3.22, 0.295], [5.273, 7.932, 4.446], [7.128, 7.102, 1.937], [0.354, 6.936, 9.89], [9.734, 7.218, 7.244], [10.721, 3.458, 3.043], [3.224, 7.932, 7.388], [9.413, 2.234, 7.179], [0.667, 5.706, 4.942], [4.629, 2.62, 7.696]], "La": [[3.311, 8.149, 10.838], [6.51, 8.23, 7.366], [1.2, 4.249, 8.403], [7.873, 4.734, 8.59], [4.182, 0.049, 4.836], [10.051, 1.986, 10.747], [3.047, 1.589, 0.283], [0.07, 10.186, 5.875], [4.24, 5.245, 5.584], [6.852, 10.605, 0.718], [8.245, 5.48, 4.895]], "O": [[7.101, 3.576, 4.295], [8.647, 6.348, 2.492], [5.953, 4.07, 10.047], [8.652, 1.259, 5.233], [2.267, 6.588, 5.026], [10.344, 4.469, 4.38], [2.769, 10.769, 9.45], [8.555, 0.83, 7.979], [1.024, 8.987, 4.035], [9.044, 8.74, 4.489], [7.887, 10.78, 2.887], [4.906, 1.36, 9.026], [6.15, 5.66, 1.717], [0.114, 10.856, 8.416], [6.448, 10.233, 8.919], [5.832, 1.467, 4.333], [3.461, 3.576, 8.851], [10.243, 9.024, 1.94], [2.493, 6.108, 1.886], [1.121, 8.485, 9.854], [3.248, 6.252, 8.072], [1.616, 4.396, 5.995], [8.205, 3.414, 6.646], [6.16, 1.742, 6.993], [4.259, 6.006, 0.002], [3.537, 2.556, 6.204], [2.771, 0.453, 2.655], [9.517, 2.331, 2.437], [9.123, 10.044, 10.4], [0.04, 4.511, 1.602], [8.469, 4.238, 0.305], [1.405, 2.808, 3.629], [4.692, 10.168, 0.194], [10.56, 6.264, 8.445], [6.157, 2.422, 1.602], [6.031, 6.433, 8.778], [2.066, 8.776, 1.769], [0.822, 0.479, 0.813], [4.229, 8.798, 8.606], [2.013, 0.575, 5.47], [1.215, 3.067, 10.597], [7.588, 8.26, 0.7], [0.16, 2.107, 6.45], [10.454, 6.805, 5.756], [9.908, 3.166, 8.674], [0.487, 6.687, 3.31], [5.411, 4.275, 7.445], [6.243, 9.456, 5.217], [3.227, 3.826, 1.141], [4.537, 3.976, 3.402], [9.273, 8.879, 7.621], [9.874, 6.905, 0.138], [8.164, 6.465, 7.145], [10.734, 0.32, 3.648], [6.225, 6.54, 5.148], [1.498, 5.725, 10.311], [4.396, 7.831, 6.128], [3.763, 8.877, 3.848], [4.272, 6.611, 3.388], [7.471, 1.789, 10.176], [6.481, 8.283, 3.054], [1.802, 8.969, 7.248]], "Ta": [[4.318, 5.248, 1.957], [2.385, 7.525, 3.356], [1.164, 10.43, 2.403], [4.632, 5.215, 9.143], [1.715, 2.47, 5.44]]}}, "structure_relaxed_by_dft": {"cubic_cell_side_angstrom": 10.857, "positions_angstrom": {"Al": [[1.468, 9.843, 8.738], [7.153, 2.227, 5.544], [4.577, 10.436, 9.245], [9.445, 5.475, 1.189], [1.658, 4.598, 0.775], [7.491, 9.439, 3.978], [9.312, 8.584, 0.54], [9.34, 10.268, 8.672], [9.09, 1.021, 3.531], [6.793, 1.081, 8.561], [10.283, 8.061, 3.447], [5.888, 2.828, 3.276], [6.951, 3.223, 0.31], [5.256, 7.92, 4.432], [7.128, 7.104, 1.952], [0.357, 6.924, 9.868], [9.72, 7.211, 7.232], [10.711, 3.458, 3.035], [3.211, 7.91, 7.356], [9.411, 2.234, 7.182], [0.675, 5.701, 4.946], [4.624, 2.618, 7.682]], "La": [[3.299, 8.12, 10.794], [6.502, 8.228, 7.363], [1.194, 4.237, 8.395], [7.861, 4.733, 8.593], [4.166, 0.046, 4.856], [10.038, 1.996, 10.747], [3.039, 1.573, 0.304], [0.044, 10.173, 5.852], [4.247, 5.241, 5.583], [6.836, 10.582, 0.716], [8.238, 5.458, 4.904]], "O": [[7.109, 3.552, 4.287], [8.674, 6.389, 2.509], [5.946, 4.067, 10.037], [8.649, 1.24, 5.236], [2.274, 6.578, 5.037], [10.339, 4.459, 4.383], [2.765, 10.769, 9.417], [8.544, 0.841, 7.98], [1.006, 8.963, 4.017], [9.017, 8.741, 4.477], [7.873, 10.773, 2.876], [4.899, 1.361, 9.019], [6.164, 5.654, 1.738], [0.107, 10.847, 8.386], [6.436, 10.221, 8.91], [5.833, 1.452, 4.342], [3.457, 3.573, 8.829], [10.247, 9.008, 1.939], [2.479, 6.045, 1.895], [1.11, 8.481, 9.824], [3.222, 6.253, 8.094], [1.613, 4.395, 5.988], [8.2, 3.41, 6.645], [6.16, 1.754, 6.995], [4.267, 6.007, 0.017], [3.528, 2.543, 6.198], [2.775, 0.427, 2.644], [9.501, 2.334, 2.425], [9.116, 10.05, 10.395], [0.042, 4.508, 1.596], [8.451, 4.247, 0.329], [1.413, 2.813, 3.602], [4.682, 10.132, 0.189], [10.548, 6.245, 8.423], [6.12, 2.415, 1.603], [6.005, 6.429, 8.751], [2.087, 8.743, 1.76], [0.822, 0.461, 0.799], [4.219, 8.806, 8.554], [1.993, 0.571, 5.447], [1.216, 3.069, 10.586], [7.587, 8.246, 0.698], [0.162, 2.115, 6.447], [10.439, 6.82, 5.733], [9.901, 3.17, 8.673], [0.495, 6.665, 3.302], [5.404, 4.273, 7.434], [6.22, 9.44, 5.219], [3.24, 3.808, 1.125], [4.537, 3.968, 3.418], [9.253, 8.864, 7.626], [9.864, 6.898, 0.133], [8.149, 6.462, 7.132], [10.717, 0.333, 3.632], [6.226, 6.512, 5.074], [1.514, 5.73, 10.303], [4.412, 7.756, 6.125], [3.739, 8.865, 3.892], [4.26, 6.627, 3.351], [7.46, 1.797, 10.173], [6.449, 8.304, 3.034], [1.797, 8.956, 7.218]], "Ta": [[4.323, 5.228, 1.956], [2.375, 7.5, 3.344], [1.149, 10.397, 2.399], [4.614, 5.205, 9.136], [1.71, 2.471, 5.422]]}}, "run_times": ["melt and quench on the learned potential PET-MAD-S 1.6 (with VASP's single points, to correct its pressure), 6 runs (100 atoms): 4,196 to 5,140 s each on 4 vCPUs (AMD EPYC, Intel Xeon).", "r²SCAN+rVV10 relaxation in VASP, 6 runs (100 atoms): 207 to 967 s each on 16 vCPUs (AMD EPYC, Intel Xeon).", "r²SCAN response to a field in VASP, 4 runs (100 atoms): 960 to 2,182 s each on 16 vCPUs (AMD EPYC, Intel Xeon).", "r²SCAN+rVV10 force constants in VASP, 4 runs (100 atoms): 386 to 837 s each on 16 vCPUs (AMD EPYC, Intel Xeon).", "r²SCAN+rVV10 elastic constants in VASP, 6 runs (100 atoms): 891 to 1,776 s each on 16 vCPUs (AMD EPYC, Intel Xeon).", "HSE06 levels in VASP, 4 runs (100 atoms): 145 to 392 s each on 16 vCPUs (Intel Xeon).", "r²SCAN optical spectrum in VASP, 4 runs (100 atoms): 601 to 1,005 s each on 16 vCPUs (AMD EPYC)."]}